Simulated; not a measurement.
{"property": "migration barrier of a dopant or an impurity", "host": "TiO2", "host_structure": "anatase", "guest": "Ru", "defect": "interstitial Ru", "charge": 2, "unpaired_electrons": 0, "choice_of_charge": "A rough first look in r²SCAN tried the charges +4, +3, +2 and +1, and set aside +1, for which it had no lowest form that held its carriers. This one was taken as the lowest of the rest over part of the gap. It needn't be the stable one at a given Fermi level.", "definition": "The highest point of the lowest path that was found on which the guest can travel without end in at least one direction, counted from the defect's lowest form (a form is a relaxed local minimum), at a fixed charge and spin. As for diffusion in equilibrium, the path needn't pass through that form, though a guest that starts there has to get out of it first. The guest may take a host atom's site while that atom stays beside it (within 3.3 Å for the lowest form, unless the path has a lower one, and about 4.7 Å on the way, or 0.3 Å more in the larger cell). It leaves out the energy to form the defect, and any trapping at others.", "method": "Plane-wave PAW DFT in our DFT code, on the host's r²SCAN lattice, with the supercell fixed and all atoms free. Forms were relaxed from many starts and joined by climbing-image elastic bands, in r²SCAN at 420 eV, in 96 sites with one mean-value k-point. The search then went on from its low forms and hops in 216 sites with one mean-value k-point. In all it took 104 relaxations and 71 bands in r²SCAN. r²SCAN's barrier is from single points on the deciding structures, at 520 eV with 2×2×2 k-points. HSE06's adds to each of those the change from r²SCAN to HSE06 in the 96-site cell, where both relaxed the forms and the bands. HSE06 had no search of its own. The barrier has no spin polarisation. Single points at 420 eV, with the searches' k-points, then tested the lowest form and the highest saddle against r²SCAN's triplet and, if that lay under 2.5 eV above, against a start with opposite spins. Warnings about magnetism can come from those. A charged cell has a uniform background, and no correction, which would nearly cancel in a barrier. There is no zero-point, thermal, spin–orbit or added dispersion term.", "known_errors": "Against measured barriers of interstitials, r²SCAN missed 13 in covalent semiconductors, mostly silicon, by 0.11 eV on average (at worst 0.75 too low); 5 of H, Li and He in TiO₂, SnO₂ and In₂O₃ by 0.42 eV on average (at worst 1.15 too low); and 10 loosely measured ones, most in nitrides, by 0.43 eV on average (at worst 1.15 too low). HSE06 did about as well. None was of a halogen or in HfO₂, ZrO₂ or Al₂O₃, and a measured barrier can include trapping or be along a harder direction. The search can miss a lower form or path. A second one, with other random starts and twice the effort, moved 3 of 97 barriers by over 0.1 eV. VASP, on the same structures, came within 0.02 eV of 18 r²SCAN barriers of closed-shell defects in hosts with a gap, on average, and 0.11 at worst.", "migration_barrier_eV": {"r2SCAN": 1.6, "HSE06": 1.7}, "r2SCAN_barrier_is_for_travel": "in all three dimensions", "directions": {"about": "These are r²SCAN's as relaxed, and those by extent count from form A. Directions and planes are in the conventional cell, and stand for their equivalents, which together may span more dimensions than one path does. All but the lowest had a lighter search, and so are upper bounds.", "r2SCAN_barriers_by_extent_of_travel_eV": {"in all three dimensions": 1.61}}, "path": {"about": "Structures and energies here are r²SCAN's as relaxed, before the final single points, and energies count from form A. A letter stands for all of a form's copies by symmetry, and a hop may be taken either way. Up to five of the lowest forms are listed, with those on the path. Other atoms than those named may lie well off their sites.", "forms": {"A": {"r2SCAN_energy_eV": 0.0, "is": "Ru between the sites. Nearest to the guest are 6 O at 2.00 to 2.09 Å."}, "B": {"r2SCAN_energy_eV": 0.38, "is": "Ru between the sites. Nearest to the guest are 6 O at 2.08 to 2.16 Å."}, "C": {"r2SCAN_energy_eV": 0.86, "is": "Ru on a site of Ti, with a displaced Ti atom 2.4 Å from it. Nearest to the guest are 6 O at 2.00 to 2.06 Å and 1 Ti at 2.44 Å."}, "D": {"r2SCAN_energy_eV": 1.1, "is": "Ru between the sites. Nearest to the guest are 5 O at 2.02 to 2.12 Å."}, "E": {"r2SCAN_energy_eV": 1.26, "is": "Ru on a site of Ti, with a displaced Ti atom 2.5 Å from it. Nearest to the guest are 6 O at 1.99 to 2.09 Å."}}, "hops": [{"hop": 1, "between": ["D", "A"], "largest_moves": "Ru by 0.9 Å", "r2SCAN_energies_along_it_eV": [1.1, 1.14, 1.61, 0.39, 0.0], "is_the_highest": true, "its_moments_or_occupations_change_on_the_way": true}, {"hop": 2, "between": ["B", "D"], "largest_moves": "Ru by 0.8 Å, O by 0.7 Å and O by 0.7 Å", "r2SCAN_energies_along_it_eV": [0.38, 0.61, 0.91, 1.17, 1.1]}], "a_sequence_of_hops_that_repeats": [1, 2, 2, 1], "at_the_highest_saddle": "Nearest to the guest are 5 O at 1.97 to 2.09 Å and 1 Ti at 2.44 Å."}, "r2SCAN_as_relaxed_by_sites_in_the_supercell_eV": {"96": 1.58, "216": 1.61, "96, for the larger cell's form and saddle": 1.58}, "structures": {"about": "The cells are the host's r²SCAN ones. The atoms are those within 4.5 Å of the guest, in Å from it, as r²SCAN relaxed them. The saddle needn't lie beside the lowest form.", "space_group": "I4_1/amd (141)", "conventional_cell_ang": [[3.778, 0.0, 0.0], [0.0, 3.778, 0.0], [0.0, 0.0, 9.583]], "supercell_ang": [[0.0, 11.334, -9.583], [-11.334, 0.0, -9.583], [-11.334, 0.0, 9.583]], "lowest_form": ["Ru 0.00 0.00 0.00", "O 0.00 -1.02 1.71", "O 0.00 1.03 -1.71", "O -1.70 -0.90 -0.81", "O 1.70 -0.90 -0.81", "O -1.70 0.90 0.81", "O 1.70 0.90 0.81", "Ti 2.00 -1.02 1.32", "Ti 2.00 1.03 -1.32", "Ti -2.00 -1.02 1.33", "Ti -2.00 1.03 -1.33", "O 0.00 -2.88 -1.62", "O 0.00 2.88 1.62", "O 1.94 -2.82 0.78", "O -1.94 -2.82 0.78", "O 1.94 2.82 -0.78", "O -1.94 2.82 -0.78", "Ti -1.89 -2.85 -1.22", "Ti 1.88 -2.85 -1.22", "Ti 1.88 2.86 1.22", "Ti -1.89 2.86 1.22", "Ti 0.00 -0.97 3.67", "Ti 0.00 0.97 -3.67", "O 1.93 -0.98 3.24", "O -1.93 -0.98 3.24", "O 1.93 0.99 -3.24", "O -1.93 0.99 -3.24", "O 0.00 -0.94 -4.01", "O 0.00 0.94 4.01", "O 3.82 -0.88 1.62", "O 3.82 0.89 -1.62", "O -3.82 -0.88 1.62", "O -3.82 0.89 -1.62"], "highest_saddle": ["Ru 0.00 0.00 0.00", "O 0.45 1.83 -0.59", "O -1.34 -0.20 -1.49", "O 0.70 -0.26 1.89", "O -1.29 1.31 0.98", "O 0.41 -1.99 -0.47", "Ti 0.59 1.76 1.58", "O 2.21 -0.21 -1.31", "Ti -1.49 1.80 -1.09", "O -1.40 -2.17 1.12", "Ti 0.51 -2.29 1.59", "Ti -1.49 -2.21 -1.01", "O 2.40 1.74 1.03", "Ti 2.46 1.72 -0.97", "Ti 2.43 -2.13 -0.93", "O 2.37 -2.22 1.04", "O -3.28 1.71 -0.53", "Ti -1.43 -0.23 -3.44", "O -1.45 1.71 -3.00", "O 0.48 -0.22 -3.77", "O -3.32 -0.26 1.87", "O 0.51 1.68 3.49", "O -3.27 -2.08 -0.52", "Ti 0.52 -0.22 3.88", "O -1.45 -2.14 -2.96", "Ti -3.29 1.60 1.45", "O 0.41 3.61 1.89", "Ti 2.36 -0.22 -3.34", "O 0.48 -2.16 3.49", "O -1.44 3.62 -1.39", "O 2.42 1.67 -2.93", "Ti -3.25 -2.15 1.49", "O 2.39 -2.10 -2.90", "O -1.38 -4.02 -1.35", "O -1.39 -0.24 4.24"]}, "warnings_in_any_run_including_those_set_aside": {"cutoff_below_recommended": "The cutoff of 420 eV is below the recommended 500 eV.", "changed_orbitals": "An atom's p, d or f electrons moved to other orbitals or atoms between two SCF runs.", "neb_electronic_states": "The barrier may be based on energies from two different electronic states.", "neb_end_point": "The last end point is at least 0.435 eV higher than another geometry on the same side of the energy maximum, so the barrier from this end point is underestimated.", "lost_moment": "An atom or the cell lost its initial magnetic moment."}, "run_times": ["a first look at one charge, with several r²SCAN relaxations side by side, in our DFT code (97 atoms): 750 s on 16 vCPUs (AMD EPYC).", "a stretch of the search, which is many r²SCAN relaxations and elastic bands, in our DFT code, 3 runs (97 to 217 atoms): 3,770 to 6,782 s each on 16 vCPUs (AMD EPYC).", "r²SCAN single point, in our DFT code, 2 runs (97 atoms): 22 to 36 s each on 16 vCPUs (AMD EPYC).", "r²SCAN single point, at the higher cutoff and on the finer mesh, in our DFT code, 2 runs (217 atoms): 247 to 256 s each on 16 vCPUs (AMD EPYC).", "relaxations in r²SCAN and then in HSE06, in our DFT code (97 atoms): 149 s on 16 vCPUs (AMD EPYC).", "elastic bands in r²SCAN and then in HSE06, with their ends' relaxations, in our DFT code (97 atoms): 839 s on 16 vCPUs (AMD EPYC).", "HSE06 single point, in our DFT code (97 atoms): 80 s on 16 vCPUs (AMD EPYC).", "r²SCAN single points that test a closed shell against spin-polarised states, in our DFT code (217 atoms): 855 s on 16 vCPUs (AMD EPYC).", "r²SCAN and HSE06 single points that test a closed shell against spin-polarised states, in our DFT code, 2 runs (97 atoms): 640 to 726 s each on 16 vCPUs (AMD EPYC)."]}